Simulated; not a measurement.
{"formula": "CsPm(SeO4)2", "space_group": "P-3", "property": "relaxed structure and formation energy", "method": {"name": "r²SCAN", "program": "our DFT code", "known_error": "On compounds of trivalent lanthanides with 4f in the core in our tests, it missed measured volumes by 1.5% and five formation enthalpies by 0.1 eV per atom on average. Its competing phases and elements may have used any of our builds. Put on one zero, their energies agreed within 0.13 meV per atom in nine of ten, but about one magnetic run in fifty ended in another state."}, "notes": ["A learned potential took the relaxation's first steps, and DFT finished it. No distortion of lower symmetry was looked for, except any that an order of spins or orbitals brings, so the crystal may be unstable against one.", "The hull is built from a list of measured and predicted phases of these elements, in the same method. Most of those were relaxed by a learned potential and then loosely by DFT, which in a few left the potential's cell as it was.", "The density takes Pm's mass number as 145.", "A label such as O1 counts that element's sites, in the structure's order.", "The formation energy is relative to bcc Cs, double hcp Pm, trigonal Se and O₂ molecules.", "Our list of phases has no other structure of this formula, so none was compared.", "Pm is calculated as trivalent, with its 4f electrons held in the core, so their moment and levels are left out. Its PAW file is pslibrary's, regenerated with an added f projector that was set by agreement with VASP.", "Holding 4f in the core leaves false steps in formation energy from one lanthanide to the next. In our tests against measurement, and relative to La₂O₃, the sesquioxides in plain r²SCAN are bound too weakly by 0.4 eV for each Pr, 0.25 for Nd and 0.1 for Sm, and too strongly by up to 0.1 for Tb to Er and 0.2 for Tm. Gd's and Lu's, with 4f in the valence, are 0.15 and 0.2 too weak on that scale. The steps are smaller in alloys. The energy above the hull mostly cancels these steps. A frozen 4f shell overstates the lanthanides' contraction. In our r²SCAN tests against measured cells, insulators' volumes were typically 2% too large with Pr or Nd and 1 to 2% too small with Dy to Tm, against 0.5% too large with Y, La or Lu.", "Promethium has no stable isotope, so this crystal is radioactive.", "The gap in r²SCAN is usually too narrow, but the 4f levels that are left out, above all Pr's and Tb's, can really lie inside a wide gap, and make the real one narrower still."], "structure": {"cell": {"a": 5.552, "c": 8.979}, "sites": [["Cs", "1a", 0, 0, 0], ["Pm", "1b", 0, 0, 0.5], ["Se", "2d", "1/3", "2/3", 0.2743], ["O", "2d", "1/3", "2/3", 0.0944], ["O", "6g", 0.0878, 0.3646, 0.3396]], "relaxed_in": "r²SCAN", "before_relaxation": {"source": "a calculated one from the Alexandria database", "space_group": "P-3", "cell": {"a": 5.662, "c": 9.179}, "sites": [["Cs", "1a", 0, 0, 0], ["Pm", "1b", 0, 0, 0.5], ["Se", "2d", "1/3", "2/3", 0.2785], ["O", "2d", "1/3", "2/3", 0.0993], ["O", "6g", 0.0968, 0.3609, 0.3428]]}}, "values": {"formation_energy_eV_per_atom": -1.673, "energy_above_hull_meV_per_atom": 0, "band_gap_eV": 4.95, "gap_is_direct": true, "least_direct_gap_eV": 4.95, "density_g_per_cm3": 3.91, "volume_Å3_per_atom": 19.97, "magnetic_order_without_4f_moments": "none", "dimensions_of_bonding": 3, "is_polar": false, "nearest_neighbours_Å": {"Se–O": 1.62, "Pm–O": 2.33, "Cs–O": 3.32}, "neighbours": {"Cs": "12 O (6 at 3.32 and 6 at 3.56 Å)", "Pm": "6 O at 2.33 Å [PmO₆ octahedron, angles 86 to 94°]", "Se": "4 O (1 at 1.62 and 3 at 1.65 Å) [SeO₄ tetrahedron]", "O1": "1 Se at 1.62 Å and 3 Cs at 3.32 Å", "O2": "1 Se at 1.65 Å, 1 Pm at 2.33 Å and 1 Cs at 3.56 Å"}, "lowest_mixture_of_other_formulas": [{"formula": "Pm2(SeO4)3", "space_group": "R-3c", "share_of_atoms": 0.708, "formation_energy_eV_per_atom": -1.687, "structure_is_by_analogy": true}, {"formula": "Cs2SeO4", "space_group": "Pnma", "share_of_atoms": 0.292, "formation_energy_eV_per_atom": -1.561, "structure_is_from": "the Materials Project"}], "energy_above_that_mixture_meV_per_atom": -23}, "notes_on_the_results": {"notes": ["Through its 6 O, Pm shares corners with 6 Se. Through its 4 O, Se shares corners with 3 Pm. That count leaves out Cs.", "No moments survive from a start with parallel spins.", "The band gap is direct, at Γ."]}, "run_times": {"relaxation_and_ground_state": ["The learned potential PET-OMat, first guess at the structure, which DFT may not use (12 atoms): 6 s on 4 vCPUs (Intel Xeon).", "Our DFT code, r²SCAN single point, 2 runs (12 atoms): 12 s (48 k-points, spin-polarised) and 15 s (192 k-points) on 4 vCPUs (Intel Xeon).", "Our DFT code, r²SCAN relaxation (12 atoms, 48 k-points, 6 steps): 17 s on 4 vCPUs (Intel Xeon).", "Our DFT code, r²SCAN single point with band energies, 2 runs (12 atoms, 48 k-points): 8 s (bands at 3 k-points) and 12 s (bands at 52 k-points) on 4 vCPUs (Intel Xeon).", "Together these used 4.7 vCPU-minutes."]}}